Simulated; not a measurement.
{"formula": "Rb3Mn2H9", "space_group": "R-3c", "property": "relaxed structure and formation energy", "method": {"name": "r²SCAN", "program": "dft", "known_error": "On compounds other than oxides and halides in our tests, it missed measured formation enthalpies by 0.06 eV per atom and volumes by 1.6% on average. Its competing phases and elements may have used any of our builds. Put on one zero, their energies agreed within 0.13 meV per atom in nine of ten, but about one magnetic run in fifty ended in another state."}, "notes": ["DFT took every step of the relaxation. No distortion of lower symmetry was looked for, except any that an order of spins or orbitals brings, so the crystal may be unstable against one.", "The hull is built from a list of measured and predicted phases of these elements, in the same method. Most of those were relaxed by a learned potential and then loosely by DFT, which in a few left the potential's cell as it was.", "In our tests the cohesive energies of 22 transition metals missed by 0.4 eV per atom on average, and a compound carries its elements' errors in proportion.", "The formation energy leaves out zero-point energy, which matters with so much hydrogen.", "A label such as H1 counts that element's sites, in the structure's order.", "The formation energy is relative to bcc Rb, antiferromagnetic δ-Mn (lower in r²SCAN than its usual form) and H₂ molecules.", "Our list of phases has no other structure of this formula, so none was compared.", "Its gap is called direct or indirect in the zone of the magnetic cell, which is twice as large as the crystal's primitive cell and folds its bands.", "r²SCAN can choose the wrong magnetic order, or give one to a crystal that really has none."], "caution": "Some of these results are doubtful; see the notes after them.", "values": {"formation_energy_eV_per_atom": -0.197, "energy_above_hull_meV_per_atom": 7, "cohesive_energy_eV_per_atom": 2.32, "band_gap_eV": 1.76, "gap_is_direct": false, "least_direct_gap_eV": 1.79, "density_g_per_cm3": 2.76, "volume_Å3_per_atom": 16.13, "magnetic_order": "antiferromagnetic", "kind_of_order_is_decided_in_this_method": true, "net_moment_μB_per_formula_unit": 0.0, "dimensions_of_bonding": 3, "is_polar": false, "nearest_neighbours_Å": {"Mn–H": 1.71, "Rb–H": 2.9}, "neighbours": {"Rb": "12 H at 2.90 to 3.34 Å [distorted RbH₁₂ anticuboctahedron]", "Mn": "6 H (3 at 1.71 and 3 at 1.78 Å) [MnH₆ octahedron, angles 70 to 103°]", "H1": "2 Mn at 1.78 Å (97° apart) and 4 Rb (2 at 3.17 and 2 at 3.29 Å)", "H2": "1 Mn at 1.71 Å and 4 Rb (3 at 2.90 to 2.97 and 1 at 3.34 Å)"}, "shortest_distances_of_other_pairs_Å": {"Mn–Mn": 2.68, "Rb–Mn": 3.56}, "lowest_mixture_of_other_formulas": [{"formula": "Rb2MnH6", "space_group": "Fm-3m", "share_of_atoms": 0.964, "formation_energy_eV_per_atom": -0.212, "structure_is_from": "Alexandria"}, {"formula": "Mn", "share_of_atoms": 0.036}], "energy_above_that_mixture_meV_per_atom": 7}, "structure": {"cell": {"a": 10.37, "c": 14.552}, "sites": [["Rb", "18e", 0.346, 0, 0.25], ["Mn", "12c", 0, 0, 0.1579], ["H", "18e", 0.8865, 0, 0.25], ["H", "36f", 0.0046, 0.1519, 0.3922]], "relaxed_in": "r²SCAN", "before_relaxation": {"source": "a calculated one from the Alexandria database", "space_group": "R-3c", "cell": {"a": 10.392, "c": 14.317}, "sites": [["Rb", "18e", 0.3465, 0, 0.25], ["Mn", "12c", 0, 0, 0.1559], ["H", "18e", 0.888, 0, 0.25], ["H", "36f", 0.0049, 0.1535, 0.3925]]}}, "notes_on_the_results": {"notes": ["Through its 6 H, Mn shares a face with 1 Mn. That count leaves out Rb.", "Started from a learned potential's guess instead, DFT relaxes the crystal into another form, which isn't clearly lower.", "Without a U, the gap in r²SCAN of a compound with moments on an open d shell can be several times too narrow."]}, "run_times": {"relaxation_and_ground_state": ["The learned potential PET-OMat, first guess at the structure, which DFT may not use (28 atoms): 10 s on 4 vCPUs (AMD EPYC).", "r²SCAN single point (28 atoms, 3×3×3 k-mesh, spin-polarised): 48 s on 4 vCPUs (Intel Xeon).", "r²SCAN single point, 5 runs (28 atoms, spin-polarised): from 29 s to 4.0 min (both of those: 80 k-points, light settings) on 16 vCPUs (Intel Xeon), summing to 8.4 min.", "r²SCAN relaxation (28 atoms, 108 k-points, spin-polarised, 5 steps): 90 s on 16 vCPUs (Intel Xeon).", "r²SCAN single point, 7 runs (28 atoms): from 10 s (3×3×3 k-mesh, light settings) to 31 s (3×3×3 k-mesh, spin-polarised, light settings) on 4 vCPUs (Intel Xeon), summing to 2.3 min.", "r²SCAN single point, 34 runs (spin-polarised): from 7 s (56 atoms, 8 k-points, light settings) to 78 s (56 atoms, 40 k-points, light settings) on 16 vCPUs, summing to 13 min.", "r²SCAN relaxation, 9 runs (spin-polarised): from 10 s (28 atoms, 108 k-points, 2 steps) to 1.8 min (56 atoms, 24 k-points, 13 steps) on 16 vCPUs, summing to 6.0 min.", "r²SCAN single point with band energies, 3 runs (56 atoms, 54 k-points, spin-polarised): from 44 s (bands at 11 k-points) to 2.5 min (bands at 54 k-points) on 16 vCPUs (Intel Xeon), summing to 5.1 min.", "Together these used 9.3 vCPU-hours."]}}